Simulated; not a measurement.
{"formula": "La9Ru2Ir4", "space_group": "P-3c1", "property": "relaxed structure and formation energy", "method": {"name": "r²SCAN", "program": "our DFT code", "known_error": "On alloys and other crystals with few anions or none in our tests, it missed measured formation enthalpies by 0.05 eV per atom and volumes by 1.5% on average. Its competing phases and elements may have used any of our builds. Put on one zero, their energies agreed within 0.13 meV per atom in nine of ten, but about one magnetic run in fifty ended in another state."}, "notes": ["A learned potential took the relaxation's first steps, and DFT finished it. No distortion of lower symmetry was looked for, except any that an order of spins or orbitals brings, so the crystal may be unstable against one.", "The values with spin–orbit coupling rest on a further run, with no atom moved. All the others leave it out. In our tests on six compounds, our DFT code and VASP differed by 0.01 eV per atom on average in the coupling's effect on the formation energy.", "The hull is built from a list of measured and predicted phases of these elements, in the same method. Most of those were relaxed by a learned potential and then loosely by DFT, which in a few left the potential's cell as it was.", "In our tests the cohesive energies of 22 transition metals missed by 0.4 eV per atom on average, and a compound carries its elements' errors in proportion.", "The states at the Fermi level are averaged over about 0.1 eV.", "A label such as La1 counts that element's sites, in the structure's order.", "The formation energy is relative to double hcp La, hcp Ru and fcc Ir.", "Our list of phases has no other structure of this formula, so none was compared."], "values": {"formation_energy_eV_per_atom": -0.558, "energy_above_hull_meV_per_atom": 36, "cohesive_energy_eV_per_atom": 5.66, "band_gap_eV": 0.0, "states_at_fermi_level_per_eV_per_atom": 0.53, "unenhanced_sommerfeld_coefficient_mJ_per_K2_per_mol_of_atoms": 1.26, "density_g_per_cm3": 8.34, "volume_Å3_per_atom": 29.49, "magnetic_order": "none", "formation_energy_with_spin_orbit_eV_per_atom": -0.53, "band_gap_with_spin_orbit_eV": 0.0, "states_at_fermi_level_with_spin_orbit_per_eV_per_atom": 0.53, "dimensions_of_bonding": 3, "is_polar": false, "nearest_neighbours_Å": {"La–Ru": 2.83, "La–Ir": 2.89}, "neighbours": {"La1": "2 Ru at 2.83 Å, 2 Ir at 2.94 Å and 8 La at 4.01 to 4.09 Å", "La2": "3 Ir (1 at 2.89, 1 at 2.91 and 1 at 2.93 Å), 1 Ru at 2.93 Å and 12 La at 4.01 to 4.20 Å", "Ru": "6 La (3 at 2.83 and 3 at 2.93 Å) and 1 Ru at 3.13 Å", "Ir1": "6 La (3 at 2.89 and 3 at 2.94 Å) and 1 Ir at 3.22 Å", "Ir2": "6 La (3 at 2.91 and 3 at 2.93 Å) and 1 Ir at 3.22 Å"}, "lowest_mixture_of_other_formulas": [{"formula": "La5Ir3", "space_group": "P4/ncc", "share_of_atoms": 0.711, "formation_energy_eV_per_atom": -0.729, "structure_is_from": "the Materials Project"}, {"formula": "LaRu", "space_group": "P6_3/mmc", "share_of_atoms": 0.222, "formation_energy_eV_per_atom": -0.244, "structure_is_from": "OQMD"}, {"formula": "La2Ru", "space_group": "Pnma", "share_of_atoms": 0.067, "formation_energy_eV_per_atom": -0.319, "structure_is_from": "OQMD"}], "energy_above_that_mixture_meV_per_atom": 36}, "structure": {"cell": {"a": 7.243, "c": 19.478}, "sites": [["La", "6f", 0.3261, 0, 0.25], ["La", "12g", -0.0016, 0.3324, 0.5842], ["Ru", "4c", 0, 0, 0.1697], ["Ir", "4d", "1/3", "2/3", 0.334], ["Ir", "4d", "1/3", "2/3", 0.4995]], "relaxed_in": "r²SCAN", "before_relaxation": {"source": "a calculated one from the Alexandria database", "space_group": "P-3c1", "cell": {"a": 7.25, "c": 19.521}, "sites": [["La", "6f", 0.3294, 0, 0.25], ["La", "12g", 0.0005, 0.3324, 0.5841], ["Ru", "4c", 0, 0, 0.1696], ["Ir", "4d", "1/3", "2/3", 0.3345], ["Ir", "4d", "1/3", "2/3", 0.499]]}}, "notes_on_the_results": {"notes": ["No lower state came from starting with parallel spins."]}, "run_times": {"relaxation_and_ground_state": ["The learned potential PET-MAD, first guess at the structure, which DFT may not use (30 atoms): 20 s on 4 vCPUs (AMD EPYC).", "Our DFT code, r²SCAN single point, 5 runs (30 atoms): from 18 s (50 k-points, light settings) to 64 s (36 k-points, spin-polarised) on 16 vCPUs (Intel Xeon), summing to 3.5 min.", "Our DFT code, r²SCAN relaxation (30 atoms, 54 k-points, 5 steps): 61 s on 16 vCPUs (Intel Xeon).", "Our DFT code, r²SCAN single point with band energies (30 atoms, 72 k-points, bands at 51 k-points): 76 s on 16 vCPUs (Intel Xeon).", "Our DFT code, r²SCAN single point with density of states (30 atoms, 36 k-points, 288-point k-mesh for the density of states): 75 s on 16 vCPUs (Intel Xeon).", "Our DFT code, r²SCAN+SOC single point with density of states (30 atoms, 36 k-points, 288-point k-mesh for the density of states): 5.4 min on 16 vCPUs (Intel Xeon).", "Together these used 3.3 vCPU-hours."]}}